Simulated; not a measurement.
{"material": "amorphous Zr₆₀Y₄₀ oxide", "nominal_atomic_percent": {"O": 64.29, "Y": 14.29, "Zr": 21.43}, "how_its_cells_were_made": "The learned potential PET-MAD-S 1.6 cooled 6 melts of about 98 atoms (starting temperature 4100 to 4400 K) at 89 to 860 K/ps, with its pressure corrected to DFT's, to 45% of their starting temperature, and then to 300 K in a few ps. VASP, in r²SCAN+rVV10 without spin, then relaxed each glass's atoms and volume at 0 K. Springs kept the hot anions from pairing. So fast a quench leaves more disorder than a real glass has, and the composition may really crystallise or unmix.", "cell": "Number 2 of 6. One cell's values scatter about the glass's.", "atoms_in_the_cell": {"O": 63, "Y": 14, "Zr": 21}, "structure": {"method": "A learned potential's quench, last relaxed in r²SCAN+rVV10 by our DFT code.", "cubic_cell_side_angstrom": 10.924, "positions_angstrom": {"O": [[3.97, 3.13, 8.7], [4.14, 5.15, 3.41], [5.47, 0.72, 10.76], [2.48, 8.96, 9.49], [1.37, 4.91, 2.87], [2.12, 1.75, 7.24], [4.03, 10.54, 4.52], [2.5, 0.45, 10.54], [6.44, 3.21, 10.23], [4.44, 2.08, 2.95], [1.65, 2.28, 2.61], [9.32, 6.91, 5.91], [9.18, 0.99, 10.43], [6.94, 4.78, 5.48], [7.68, 2.61, 7.9], [9.22, 3.96, 0.02], [6.62, 3.92, 1.98], [10.83, 0.99, 8.12], [3.68, 8.17, 0.97], [3.05, 5.38, 0.84], [7.02, 8.07, 7.39], [1.55, 6.39, 9.4], [3.73, 3.08, 0.53], [4.18, 10.87, 8.52], [7.43, 6.53, 10.62], [3.27, 7.82, 3.87], [0.65, 7.4, 3.72], [5.06, 2.13, 6.34], [8.95, 8.07, 3.49], [9.6, 10.54, 4.38], [9.83, 4.21, 7.87], [6.1, 7.09, 2.12], [9.43, 4.16, 3.95], [7.35, 1.44, 1.56], [10.62, 2.36, 5.72], [1.85, 4.43, 7.68], [1.64, 9.88, 6.98], [1.92, 7.27, 6.44], [7.13, 10.78, 8.95], [0.3, 7.88, 1.03], [8.63, 5.8, 2.35], [6.77, 10.36, 3.67], [9.35, 9.91, 6.98], [0.38, 5.13, 5.29], [2.44, 3.46, 4.9], [6.31, 7.36, 4.89], [9.9, 2.15, 2.44], [0.21, 10.09, 9.71], [1.45, 10.32, 4.36], [10.05, 7.33, 8.82], [6.41, 10.6, 6.26], [8.9, 10.15, 1.71], [3.98, 10.53, 1.84], [5.12, 8.39, 9.47], [4.27, 5.69, 9.36], [6.3, 9.29, 0.91], [1.13, 10.74, 1.82], [7.48, 1.91, 4.52], [7.36, 5.59, 8.15], [4.24, 5.41, 6.46], [4.32, 8.53, 6.71], [8.56, 9.07, 10.17], [1.1, 2.96, 9.93]], "Y": [[3.28, 7.24, 8.25], [8.05, 8.93, 5.38], [5.16, 6.75, 0.12], [0.05, 0.17, 5.99], [5.12, 8.91, 2.92], [0.28, 1.31, 0.51], [8.1, 7.86, 1.43], [5.72, 1.78, 8.63], [6.28, 5.5, 3.47], [2.11, 6.98, 2.0], [10.79, 9.33, 2.89], [2.52, 5.81, 4.9], [8.48, 3.32, 5.95], [0.12, 6.11, 7.26]], "Zr": [[5.54, 2.35, 1.09], [0.62, 8.11, 10.04], [8.64, 3.81, 1.88], [5.69, 0.88, 4.85], [7.42, 10.78, 0.18], [9.34, 10.65, 8.84], [8.44, 0.67, 3.14], [0.49, 2.94, 8.01], [9.9, 6.31, 4.1], [3.44, 3.28, 6.72], [2.85, 4.35, 9.91], [0.43, 3.36, 4.07], [2.0, 0.07, 8.64], [8.03, 4.01, 9.3], [8.08, 7.43, 9.0], [5.64, 9.6, 7.85], [2.67, 0.49, 2.98], [3.09, 3.81, 2.38], [6.13, 6.23, 6.53], [2.74, 9.03, 5.47], [4.0, 9.96, 10.78]]}}, "density": {"method": "The volume that VASP's r²SCAN+rVV10 gave after the learned potential's quench.", "known_error": "It was 4% from the measured density (root mean square) in 45 oxide glasses and dense films.", "g_per_cm3": 5.31}, "thermal_conductivity": {"method": "Calculated by the harmonic theory of Allen and Feldman, in r²SCAN+rVV10 without spin, by our plane-wave PAW DFT code. That relaxed the cell's atoms again at its volume, to 0.003 eV/Å, and found its force constants by perturbation theory, at 500 eV and Γ. They were interpolated to 4×4×4 wavevectors, with the long-ranged forces of the Born charges. A mode's diffusivity sums its couplings to the others by the heat flux, and we gave that sum's delta function a Gaussian's standard deviation of 1.1 meV, which is four spacings of the lower half of the modes. The modes have Bose–Einstein statistics, and the structure is frozen at every temperature. Anharmonicity, the long free paths of sound waves, any electrons' heat and a film's interfaces are left out.", "known_error": "It usually reads low, and it failed its check on films. For about 55 bulk oxide glasses at room temperature, it gave a median 0.8 of the measured value, and 0.65 to 1.1 for eight in ten. About a quarter of those were measured as diffusivities, which we multiplied by our own heat capacities. For 19 oxide and nitride films the median was 0.8 too, but that range was 0.5 to 1.6, and it predicted the changes between one laboratory's films no better than assuming none. In–Zn and In–Ga–Zn oxides read 0.45 to 0.75, and no oxide of Hf or Zr could be checked. Other temperatures are nearly unchecked, and the cold values can be much lower still, as Si₃N₄'s was at 100 K.", "at_300_k_w_per_m_k": 0.948, "along_x_y_and_z_at_300_k_w_per_m_k": [0.902, 0.912, 1.03], "by_temperature_w_per_m_k": {"100 K": 0.473, "150 K": 0.664, "200 K": 0.796, "250 K": 0.886, "300 K": 0.948, "400 K": 1.02, "500 K": 1.06, "600 K": 1.09}}, "dielectric_response": {"method": "Perturbation theory in r²SCAN+rVV10 by our DFT code, on a shifted 2×2×2 mesh, with the ions' part from the harmonic modes at Γ. One soft mode can dominate that part in a cell.", "known_error": "These weren't themselves checked against measurements. In 356 oxide cells both constants were a median 2% above those of a method in VASP, whose static constant erred by about 25% against measured oxides. That one was 1.6 to 1.8 times too high for five of nine films with much La or Zr, and only 0.4 to 0.6 of the four highest measured constants, those of Nb₂O₅, SrTa₂O₆, LaLuO₃ and a bismuth borate.", "electronic_dielectric_constant": 4.32, "static_dielectric_constant": 21.3, "mean_born_charges_e": {"O": -2.52, "Y": 3.86, "Zr": 4.98}}, "notes_on_the_results": {"remarks": ["3 of the 6 melts showed Bragg peaks at first, and ended amorphous only when cooled again, faster."]}, "run_times": ["r²SCAN+rVV10 relaxation, perturbation theory with a field and Allen–Feldman sums in our DFT code (98 atoms): 659 s on 16 vCPUs (AMD EPYC)."]}